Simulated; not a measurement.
{"property": "XPS core-level shifts at a defect", "host": "wurtzite GaN", "formula": "GaN", "space_group": "P6_3mc", "defect": "B on a site of Ga next to Mg on a site of Ga", "symbol": "B_Ga–Mg_Ga(-1)", "charge": -1, "series": ["Core-level shifts of B in wurtzite GaN", "Core-level shifts of Mg in wurtzite GaN", "Core-level shifts of the host's atoms around a guest on a site of Ga next to Mg on a site of Ga in wurtzite GaN"], "method": "Every value is calculated by DFT, and not measured, in the plane-wave PAW program VASP 6.6.1. The cell has 156 sites, on a lattice from r²SCAN in our DFT code, with one mean-value k-point, a cutoff of 410 eV, a finer grid for the density than usual and the PAW files B_GW, Ga_d_GW, Mg_GW and N. The start is the lowest state of this charge in an earlier search of many sites, shapes and spins, in r²SCAN and HSE06. Its relaxation is in the meta-GGA r²SCAN, as a closed shell. That state's bonds, charges and core levels are used to choose at most three atoms, within 5.5 Å of the defect. On that structure, r²SCAN, the screened hybrid HSE06 and the GGA PBEsol give each one's binding energy as the difference of two total energies (ΔSCF), without and with a whole core hole. Its electron leaves the cell, the valence electrons relax, and the atoms and the other core electrons are held. The hole has no spin, and there is no spin–orbit coupling. Such an energy holds a constant of the PAW file, so only its shift is given, from a reference in the same supercell. Our own code aligns each cell with the perfect one by its far atoms' core levels, and takes out the potential of a charged defect's images, as Kumagai and Oba's point charges (Phys. Rev. B 89, 195205) in the crystal's calculated static permittivity. Bader charges are from critic2, with the smooth valence density summed in the whole density's basins, so they can differ from all-electron ones. The warm-ups start from neutral atoms' density, which in a charged cell draws a harmless warning from VASP's mixer (BRMIX).", "definitions": "A positive shift is to a higher binding energy. It's that between two peaks of one sample, with one Fermi level, in the limit of few defects. A defect that moves the Fermi level also moves all the peaks together, which isn't counted. A charged defect's own potential is counted, with no screening by free carriers or by a nearby defect of the other sign. The initial-state part is from the Kohn–Sham core level in the ground state, and the screening part is the rest, which is negative where the electrons screen the hole better than at the reference. The final state is the one that an SCF with a closed shell reached, and there are no satellites, widths or intensities. Few atoms lie beside a dilute defect, so a shift doesn't show that its peak could be seen. A small v is a vacancy.", "lab_check": "This method missed its lab check, whose mark was a mean miss of 25%. On 36 shifts of a host's atom with one or two known bonds changed, r²SCAN's mean miss was 0.63 eV, or 56% of the measured shifts' mean size (59% in HSE06 and 52% in PBEsol). Of the 34 that were measured at 0.3 eV or more, it gave 33 the right sign and 1 almost no shift, but it gave the smaller shift of Si–H in silicon the wrong sign. All are lines of O, C, Si, Ge or As, so no metal's line was checked, and none was measured at a lone defect in a bulk crystal. They are of the same bond at a surface, at an interface or in a film, where its strain, screening and charge differ. Our shift was too large in 13 of the 14 where our defect was charged (mostly O–H), and too small in 15 of the 22 where it was neutral. On 6 shifts between two forms of a guest, mostly in heavily doped or implanted samples, r²SCAN's mean miss was 2.55 eV (89%), with every sign right. Most of that miss is from two shifts in SiO₂ between forms of opposite charge, which it made about 2.5 times too large.", "known_error": "In our tests in r²SCAN, a cell about twice as large moved 35 shifts at 16 charged defects by a mean 0.02 eV (1.5% of their mean size) and at most 0.08, and 12 shifts at 6 neutral ones by a mean 0.04 eV (6%) and at most 0.15, at a deep defect in silicon. A cutoff of 600 eV with harder PAW files for the light elements moved 20 shifts by a mean 0.01 eV (0.7%). Like atoms' core levels in the perfect cells differ by up to 0.04 eV, and mostly by under 0.01, so a shift of under 0.1 eV means little. Searching 61 defects again, with three times the random moves, found a lower state at 7 of their 183 stable charges (4%).", "notes": ["In our test on one pair of gas molecules, the frozen core of this PAW file for B made the B 1s shift 7% larger than all-electron ΔSCF's in PySCF.", "In our test on one pair of gas molecules, the frozen core of this PAW file for Mg made the Mg 2p shift 13% larger than all-electron ΔSCF's in PySCF."], "lines": [{"line": "B 1s", "atom": "B1", "which": "the defect's own B", "neighbours_in_r²SCAN": "4 N at 1.59 to 1.70 Å", "Bader_charge_in_r²SCAN_e": 2.17, "against": "the line of B_Ga(0) in the same crystal", "shift_eV": {"r²SCAN": -0.5, "HSE06": -0.51, "PBEsol": -0.5}, "agreement_between_methods": "The three methods agree on the sign. They span 0.01 eV, or 2% of their mean size.", "parts_in_r²SCAN_eV": {"initial_state": -0.52, "screening": 0.02}, "alignment_and_images_included_in_r²SCAN_eV": -0.34, "reference_sites_in_r²SCAN": [{"neighbours": "4 N at 1.66 to 1.68 Å", "Bader_charge_e": 2.17}]}, {"line": "Mg 2p", "atom": "Mg2", "which": "the defect's own Mg", "neighbours_in_r²SCAN": "4 N at 2.02 to 2.09 Å", "Bader_charge_in_r²SCAN_e": 1.62, "against": "the line of Mg_Ga(-1) in the same crystal", "shift_eV": {"r²SCAN": 0.2, "HSE06": 0.2, "PBEsol": 0.19}, "agreement_between_methods": "The three methods agree on the sign. They span 0.01 eV, or 5% of their mean size.", "parts_in_r²SCAN_eV": {"initial_state": 0.2, "screening": 0.0}, "alignment_and_images_included_in_r²SCAN_eV": -0.04, "reference_sites_in_r²SCAN": [{"neighbours": "4 N at 2.03 to 2.04 Å", "Bader_charge_e": 1.62}]}, {"line": "N 1s", "atom": "N3", "which": "the N whose bonds the defect changes most, or one of several such, which is on or near a site of its own, 1.6 Å from the nearest part of the defect", "neighbours_in_r²SCAN": "1 B at 1.59 Å, 2 Ga at 1.96 to 1.97 Å and 1 Mg at 2.09 Å", "Bader_charge_in_r²SCAN_e": -1.88, "against": "the line of N in the perfect crystal", "shift_eV": {"r²SCAN": -0.76, "HSE06": -0.79, "PBEsol": -0.76}, "agreement_between_methods": "The three methods agree on the sign. They span 0.03 eV, or 4% of their mean size.", "parts_in_r²SCAN_eV": {"initial_state": -0.93, "screening": 0.17}, "alignment_and_images_included_in_r²SCAN_eV": -0.4, "reference_sites_in_r²SCAN": [{"neighbours": "4 Ga at 1.95 Å", "Bader_charge_e": -1.61}]}], "structure_in_r²SCAN": {"shape": "One B lies on a 4-fold site of Ga, with 4 N at 1.59 to 1.70 Å. One Mg lies on a 4-fold site of Ga, with 4 N at 2.02 to 2.09 Å. Those two atoms are 3.12 Å apart.", "largest_force_eV_per_Å": 0.04, "triplet_above_the_closed_shell_at_this_structure_and_k_point_eV": 3.11, "nearest_and_most_shifted_atoms": {"columns": "atom, x, y and z (Å from the defect's middle), Bader charge (e), and initial-state shift (eV; B 1s, Ga 2p, Mg 2p and N 1s) from its own site in the perfect crystal, or for one of the defect's own atoms from its reference", "rows": ["B1 -0.797 -1.341 -0.002 +2.17 -0.52", "Mg2 0.797 1.341 0.003 +1.62 +0.20", "N3 -0.834 0.152 -0.545 -1.88 -0.93", "N4 -2.143 -2.177 -0.529 -1.72 -0.15", "N5 0.590 -2.143 -0.536 -1.71 -0.16", "N6 -0.774 -1.355 1.700 -1.71 -0.21", "N7 2.493 0.452 -0.645 -1.72 -1.20", "N8 0.831 1.407 2.041 -1.72 -1.14", "N9 0.818 3.293 -0.640 -1.72 -1.06", "Ga10 -0.771 0.413 -2.493 +1.59 -0.35", "Ga11 -2.319 1.303 0.020 +1.59 -0.34", "Ga12 -2.309 -2.251 -2.515 +1.60 -0.20", "Ga13 -3.868 -1.346 0.021 +1.60 -0.19", "Ga14 2.344 -1.324 0.014 +1.59 -0.40", "Ga15 -0.748 0.457 2.538 +1.60 -0.42", "Ga16 -2.317 -2.253 2.541 +1.60 -0.22", "Ga17 2.431 0.480 -2.551 +1.61 -0.49", "Ga18 2.410 0.497 2.607 +1.61 -0.48", "Ga19 4.009 1.391 0.014 +1.61 -0.49", "Ga20 0.829 3.229 2.610 +1.61 -0.47"]}, "references": {"B_Ga(0)": "One B lies on a 4-fold site of Ga, with 4 N at 1.66 to 1.68 Å.", "Mg_Ga(-1)": "One Mg lies on a 4-fold site of Ga, with 4 N at 2.03 to 2.04 Å."}, "primitive_cell_Å": ["3.1839 0.0000 0.0000", "-1.5920 2.7574 0.0000", "0.0000 0.0000 5.1846"], "supercell_matrix": [[3, -1, 1], [-2, -3, 2], [1, -2, -2]], "nearest_image_Å": 12.6}, "run_times": ["r²SCAN relaxation in VASP, with core levels and a triplet's single point, 3 runs (156 atoms): 773 to 1,502 s each on 16 vCPUs (AMD EPYC).", "r²SCAN relaxation of the perfect cell in VASP, with core levels (156 atoms): 701 s on 16 vCPUs (AMD EPYC).", "r²SCAN single point in VASP, and its Bader charges in critic2, 4 runs (156 atoms): 462 to 664 s each on 16 vCPUs (AMD EPYC).", "r²SCAN single points without a core hole and with each, in VASP, from a semilocal warm-up, 4 runs (156 atoms): 958 to 1,898 s each on 16 vCPUs (AMD EPYC).", "HSE06 single point without a core hole, in VASP, from a semilocal warm-up, 4 runs (156 atoms): 1,829 to 3,015 s each on 16 vCPUs (AMD EPYC).", "HSE06 single point with a core hole, in VASP, from a semilocal warm-up, 6 runs (156 atoms): 1,786 to 3,024 s each on 16 vCPUs (AMD EPYC, Intel Xeon).", "PBEsol single points without a core hole and with each, in VASP, from a semilocal warm-up, 4 runs (156 atoms): 486 to 1,094 s each on 16 vCPUs (AMD EPYC).", "PBEsol single point without a core hole, in VASP, from a semilocal warm-up (156 atoms): 181 s on 16 vCPUs (Intel Xeon)."]}